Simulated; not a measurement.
{"formula": "Ag4TiTe4", "space_group": "I-42m", "property": "band gap", "method": {"name": "HSE06, without phonons or spin–orbit coupling, but for the values that name the coupling", "program": "dft", "known_error": "In our tests on nine compounds of Cu with an early transition metal, HSE06 was usually too wide, by 0.3 eV on average, and in two such oxides of Ag it was within 0.25."}, "notes": ["HSE06's band edges were sought on its k-mesh, at points where the ground state's bands lie at or near their edges, and where its own levels pointed to a narrower gap. So a place that symmetry doesn't fix is usually taken from those bands, and is only rough.", "The change that spin–orbit coupling makes to the gap is from HSE06 made self-consistent with it.", "Coordinates of k are in the reciprocal axes of the conventional cell."], "values": {"band_gap_eV": 1.55, "gap_type": "indirect", "valence_top_at": "near k = (0.44, 0.44, 0)", "conduction_bottom_at": "near k = (0.17, 0.17, 1)", "least_direct_gap_eV": 1.84, "least_direct_gap_at": "near k = (0.44, 0.44, 0)", "band_gap_with_spin_orbit_eV": 1.42, "least_direct_gap_with_spin_orbit_eV": 1.72}, "structure": {"cell": {"a": 6.408, "c": 12.61}, "sites": [["Ag", "4c", 0, 0.5, 0], ["Ag", "4e", 0, 0, 0.2505], ["Ti", "2a", 0, 0, 0], ["Te", "8i", 0.2428, 0.2428, 0.1226]], "relaxed_in": "r²SCAN+rVV10", "starting_structure": "a calculated one, made by putting other elements into a structure from the Materials Project or the Crystallography Open Database and relaxing it with the learned potential PET-OMat"}, "ground_state": {"method": "r²SCAN+rVV10", "program": "dft", "energy_above_hull_meV_per_atom": 52, "band_gap_eV": 1.12, "band_gap_with_spin_orbit_eV": 1.02, "magnetic_order": "none"}, "run_times": {"this_property": ["HSE06 single point with band energies, 2 runs (9 atoms): 18 s (16 k-points, bands at 3 k-points) and 39 s (75 k-points, bands at 8 k-points) on 16 vCPUs (AMD EPYC).", "HSE06+SOC single point with band energies (9 atoms, 16 k-points, bands at 3 k-points): 2.1 min on 16 vCPUs (AMD EPYC).", "Together these used 49 vCPU-minutes."]}}